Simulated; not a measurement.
{"subject": "A step of wet etching: the Y–O bond of Y(OH)₂(H₂O)–OY(OH)₂(H₂O), attacked in water by F⁻, with 3 further water molecules", "context": "The cluster is a free molecule that stands for one site of Y₂O₃, with no lattice to hold it. A metal starts with at most four neighbours here, fewer than it has in many solids, and so may react far more easily than its film. Its levels include its uptake of water, which is taken to be fast, so they aren't like for like with a nonmetal's. It can take up only the case's own few waters, which it shares with any second metal, so it may still have too few. The etchant is met in ammonium fluoride and buffered HF. Clusters and etchants are crossed systematically, so this needn't be a workable etch, and one step's rate isn't a film's etch rate.", "cluster_smiles": "[OH][Y]([OH])(<-[OH2])[O:2][Y:1]([OH])([OH])<-[OH2]", "etchant_smiles": "[F-:3]", "numbered_atoms": "1 is the centre, 2 leaves it, and 3 or an atom like it attacks. Protons on N, O, S and halogens are free to move, so the names are of the starting forms.", "total_charge": -1, "method": {"search": "A learned potential (OrbMol-v2), with a correction for the solvent that we fitted to DFT, searched at random for the complexes, intermediates and saddles, with protons passing directly or by way of the other molecules. It kept only paths on which the named etchant breaks the named bond, though a water may bind the centre too, and which leave the cluster's other bonds whole. So an attack by another of the molecules, on another bond or on a capping group may be faster. It also left out structures with a further bridge to a metal, which can be much lower. Most of that search ran on a quicker network that we taught to copy the potential, which then refined the lowest. A second search tried more of the waters on each metal, and other ways of sharing them and their protons, at the minima and saddles of the likelier paths, and a third did so again at those that then seemed to decide the barrier. DFT converged those that seemed clearly lower, and ωB97M-V chose among them. B3LYP-D4 binds each of a metal's ligands about 10 kJ/mol more weakly than ωB97M-V. That, and its liking for H₃O⁺, were then allowed for in choosing those forms, the paths and the side wells. All structures are closed shells, so no path by way of radicals, or of the solid's own electrons and holes, was searched.", "structures_and_vibrations": "B3LYP-D4 in PySCF, in a C-PCM continuum of water with SMD's radii (but at least 2 Å for metals), then converged the lowest candidates, followed each saddle downhill to both its ends by relaxations in short steps, and gave the vibrations, by differences of its forces. Its basis is def2-SVP on H to F, and def2-TZVP on heavier atoms without the main groups' f functions, with diffuse functions on N, chalcogens and halogens. Every structure, vibration and energy here is from DFT or beyond. ", "energies": "Final energies are single points by PySCF, in the def2-TZVPD basis with density fitting, in SMD's continuum of water at 25 °C, with SMD18's radii for Br and I and at least 2 Å for each metal. Elements past Kr have def2's scalar-relativistic core potentials, and there is no other relativity, no spin–orbit coupling and no counterpoise correction. The second continuum is C-PCM, with 1.2 times the van der Waals radii (1.32 Å for H, and at least 2.4 Å for metals) and no surface tensions. The values in a vacuum are on the same structures. There most ions with two or more negative charges don't bind their last electrons, which only the basis holds in. CCSD(T) is a composite estimate of its basis limit in a vacuum, with ωB97M-V's solvation energy added: Hartree–Fock in quadruple zeta, MP2's correlation extrapolated from triple and quadruple zeta (both by PySCF), and Psi4's DLPNO-CCSD(T) less its local MP2 in triple zeta, with its normal cut-offs, but for a tight one on pairs and looser ones on triples. The bases are jun-cc-pV(n+d)Z for H, B to F and Al to Cl, cc-pwCVnZ for the d block, and aug-cc-pwCVnZ less its highest diffuse shell for the heavier p block, with core potentials from Cu on. The d block's outer cores and the heavier p block's d shells are correlated, and other cores are frozen. On 14 small reactions of ours, the local approximation was 0.014 eV (0.6% of their mean size) from canonical CCSD(T) on average, and at most 0.04 eV (3%), and bound every complex a little too weakly.", "charges_and_bond_orders": "Charges, Wiberg's bond orders (both in intrinsic atomic orbitals) and frontier levels are ωB97M-V's in SMD. Atoms are numbered by their lines in that point's own structure, and angles are in degrees.", "free_energies": "A free energy adds to each method's energy the zero-point and thermal terms of a rigid rotor and harmonic oscillator, with Grimme's free-rotor entropy for soft modes, at 1 mol/L. Each state is the lowest arrangement that was found for it, with no symmetry number or entropy of conformers, so values are for one bond. Changes of conformer and of hydrogen bonds, the moves of protons away from an intermediate's centre or within the reactants' and products' complexes, and a metal's uptake of water are all taken to be fast.", "barriers_and_rates": "The barrier is the largest rise in free energy along the path, from the separate reactants, their complex, or any intermediate that is reached before that rise's top. B3LYP-D4, with estimated thermal terms, judges which minima off the path are so reached. But where such a minimum seemed deep enough to raise the barrier, and its way in lay within about 30 kJ/mol of that top, ωB97M-V at 25 °C settles it for all methods. Every method's barrier is along the path that is lowest by ωB97M-V, which needn't be its own lowest. Rates are Eyring's, with no tunnelling or recrossing. The continuum is that of pure water at 25 °C at every temperature, which is a rough stand-in for a hot or concentrated bath, and its own entropy is counted in the energy. Bringing molecules together costs a gas's entropy here, so a barrier from the separate reactants probably grows too fast with temperature, by roughly 15 kJ/mol in 100 K, and these rates give no reliable activation energy."}, "known_errors": "These calculations missed their check against measurements, in every method. On 31 measured rates of molecules in water, ωB97M-V's barriers are 13 kJ/mol (17%) off on average, which is over a hundredfold in rate. It orders 49 of 53 clearly different pairs of molecules' rates rightly, but its differences are about as far off as the measured ones are large. Against 19 etch rates of Si, Ge and their compounds, each taken as one site's barrier, it's 27 kJ/mol (30%) off, and orders only 16 of 21 clear pairs rightly, so it doesn't predict selectivities. Its 22 activation energies are 30 kJ/mol (51%) too low on average. No molecule tested an oxidation, fluoride's attack on Si, or any bond of Si or Ge but Si–O, and nothing tested HfO₂, ZrO₂, a low-k film or any III–V compound but AlN. For metals, ωB97M-V's barriers are 15 kJ/mol (29%) too low on average for eight exchanges on dissolved Al and Ga. Against nine etch rates of metals' oxides they are 44 (54%) too low, and order only 8 of 14 clear pairs rightly. In our own tests, three new searches in place of the one, with an earlier and less thorough way of following them up, moved 102 barriers by 4 kJ/mol (6%) on average, 13 of them by over 10, and by at most 26. Converging and vibrating the structures again in a triple-zeta basis on every atom moved 21 smaller cases' barriers by 1.2 kJ/mol (1.4%) on average, and by at most 4. The forces leave out the grid's response. Adding it, on a finer grid, moved 34 structures' free energies by 0.3 kJ/mol on average (0.4% of a typical barrier), and by at most 3.", "separate_reactants": {"about": "The zero of every level is the cluster alone at 1 mol/L, and the etchant together with its waters at 1 mol/L, each in the continuum. The cluster's form has OH(Y) and OH(Y)(Y) in place of the named form's O(Y)(Y) and OH₂(Y), since none was found that is clearly lower by ωB97M-V. Its metal has taken up no more water there, so the other levels include any that it then binds.", "cluster": {"centre": "Y6", "centre's_charge": 1.62, "centre's_neighbours": [{"atoms": "Y6–O5", "group": "OH(Y), which leaves", "length_ang": 2.226, "bond_order": 0.5, "charge": -0.84, "hydrogen_bonds_accepted": 0}, {"atoms": "Y6–O7", "group": "OH", "length_ang": 2.124, "bond_order": 0.77, "charge": -0.94, "hydrogen_bonds_accepted": 0, "angle_from_the_leaving_atom": 111}, {"atoms": "Y6–O8", "group": "OH₂", "length_ang": 2.311, "bond_order": 0.38, "charge": -0.75, "hydrogen_bonds_accepted": 0, "angle_from_the_leaving_atom": 98}, {"atoms": "Y6–O9", "group": "OH", "length_ang": 2.131, "bond_order": 0.74, "charge": -0.95, "hydrogen_bonds_accepted": 0, "angle_from_the_leaving_atom": 109}], "highest_filled_eV": -10.393, "lowest_empty_eV": 0.466, "imaginary_modes_counted_as_real_per_cm": ["24i"]}, "etchant_with_its_waters": {"molecules": "F⁻ + 3 H₂O", "highest_filled_eV": -11.043, "imaginary_modes_counted_as_real_per_cm": ["44i"]}}, "mechanism": "binding first: the metal takes a new group, beside its waters or in place of one, and the bond breaks afterwards", "lowest_path_found": [{"point": "the reactants' complex", "molecules": "Y₂H₁₄O₁₀ + F⁻", "free_energy_at_25_C_kJ_per_mol": {"ωB97M-V": -54.8, "PBE0-D3(BJ)": -38.2, "r²SCAN-D4": -57.5, "LC-ωPBE-D3(BJ)": -42.6, "ωB97M-V in C-PCM": -109.7}, "energy_without_thermal_terms_by_ωB97M-V_kJ_per_mol": -148.7, "centre": "Y6", "centre's_charge": 1.38, "centre's_neighbours": [{"atoms": "Y6–O5", "group": "OH(Y), which leaves", "length_ang": 2.325, "bond_order": 0.4, "charge": -0.86, "hydrogen_bonds_accepted": 0}, {"atoms": "Y6–O7", "group": "OH", "length_ang": 2.177, "bond_order": 0.69, "charge": -0.96, "hydrogen_bonds_accepted": 0, "angle_from_the_leaving_atom": 93}, {"atoms": "Y6–O8", "group": "OH", "length_ang": 2.189, "bond_order": 0.68, "charge": -0.97, "hydrogen_bonds_accepted": 0, "angle_from_the_leaving_atom": 170}, {"atoms": "Y6–O9", "group": "OH₂", "length_ang": 2.454, "bond_order": 0.28, "charge": -0.77, "hydrogen_bonds_accepted": 0, "angle_from_the_leaving_atom": 86}, {"atoms": "Y6–O12", "group": "OH₂", "length_ang": 2.359, "bond_order": 0.35, "charge": -0.74, "hydrogen_bonds_accepted": 0, "angle_from_the_leaving_atom": 80}, {"atoms": "Y6–O13", "group": "OH₂", "length_ang": 2.398, "bond_order": 0.32, "charge": -0.74, "hydrogen_bonds_accepted": 0, "angle_from_the_leaving_atom": 85}]}, {"point": "saddle 1", "what": "Between the two ends of its descents, Y6–F10 forms.", "unstable_mode_per_cm": "111i", "that_mode_mostly_changes": ["Y6–F10"], "free_energy_at_25_C_kJ_per_mol": {"ωB97M-V": -31.0, "PBE0-D3(BJ)": -12.0, "r²SCAN-D4": -34.0, "LC-ωPBE-D3(BJ)": -18.1, "ωB97M-V in C-PCM": -86.4}, "energy_without_thermal_terms_by_ωB97M-V_kJ_per_mol": -124.6, "centre": "Y6", "centre's_charge": 1.48, "centre's_neighbours": [{"atoms": "Y6–O5", "group": "OH(Y), which leaves", "length_ang": 2.238, "bond_order": 0.49, "charge": -0.86, "hydrogen_bonds_accepted": 0}, {"atoms": "Y6–O1", "group": "OH₂", "length_ang": 2.407, "bond_order": 0.31, "charge": -0.75, "hydrogen_bonds_accepted": 0, "angle_from_the_leaving_atom": 86}, {"atoms": "Y6–O7", "group": "OH", "length_ang": 2.155, "bond_order": 0.73, "charge": -0.94, "hydrogen_bonds_accepted": 0, "angle_from_the_leaving_atom": 133}, {"atoms": "Y6–O9", "group": "OH", "length_ang": 2.193, "bond_order": 0.58, "charge": -0.92, "hydrogen_bonds_accepted": 1, "angle_from_the_leaving_atom": 114}, {"atoms": "Y6–F10", "group": "F", "length_ang": 3.013, "bond_order": 0.1, "charge": -0.7, "hydrogen_bonds_accepted": 2, "angle_from_the_leaving_atom": 74}, {"atoms": "Y6–O12", "group": "OH₂", "length_ang": 2.359, "bond_order": 0.36, "charge": -0.74, "hydrogen_bonds_accepted": 0, "angle_from_the_leaving_atom": 78}]}, {"point": "intermediate 1", "what": "an intermediate with the bond whole, and a new group other than water on the metal", "molecules": "Y₂H₁₂O₉F⁻ + H₂O", "free_energy_at_25_C_kJ_per_mol": {"ωB97M-V": -77.5, "PBE0-D3(BJ)": -61.1, "r²SCAN-D4": -79.6, "LC-ωPBE-D3(BJ)": -65.9, "ωB97M-V in C-PCM": -146.2}, "energy_without_thermal_terms_by_ωB97M-V_kJ_per_mol": -162.9, "centre": "Y6", "centre's_charge": 1.37, "centre's_neighbours": [{"atoms": "Y6–O5", "group": "OH(Y), which leaves", "length_ang": 2.319, "bond_order": 0.4, "charge": -0.86, "hydrogen_bonds_accepted": 0}, {"atoms": "Y6–O7", "group": "OH", "length_ang": 2.201, "bond_order": 0.65, "charge": -0.98, "hydrogen_bonds_accepted": 0, "angle_from_the_leaving_atom": 166}, {"atoms": "Y6–O8", "group": "OH₂", "length_ang": 2.426, "bond_order": 0.3, "charge": -0.73, "hydrogen_bonds_accepted": 0, "angle_from_the_leaving_atom": 79}, {"atoms": "Y6–O9", "group": "OH", "length_ang": 2.245, "bond_order": 0.52, "charge": -0.91, "hydrogen_bonds_accepted": 1, "angle_from_the_leaving_atom": 90}, {"atoms": "Y6–F10", "group": "F", "length_ang": 2.138, "bond_order": 0.58, "charge": -0.66, "hydrogen_bonds_accepted": 0, "angle_from_the_leaving_atom": 93}, {"atoms": "Y6–O13", "group": "OH₂", "length_ang": 2.432, "bond_order": 0.29, "charge": -0.75, "hydrogen_bonds_accepted": 0, "angle_from_the_leaving_atom": 89}], "imaginary_modes_counted_as_real_per_cm": ["28i"]}, {"point": "saddle 2", "what": "Between the two ends of its descents, Y6–O5 breaks and H17 moves from O13 to O5.", "unstable_mode_per_cm": "738i", "that_mode_mostly_changes": ["O13–H17", "O5–H17"], "free_energy_at_25_C_kJ_per_mol": {"ωB97M-V": -49.6, "PBE0-D3(BJ)": -32.2, "r²SCAN-D4": -55.7, "LC-ωPBE-D3(BJ)": -39.9, "ωB97M-V in C-PCM": -122.5}, "energy_without_thermal_terms_by_ωB97M-V_kJ_per_mol": -117.4, "note": "By ωB97M-V, with the thermal terms, it lies under a neighbouring minimum, and so is no barrier from that side.", "centre": "Y6", "centre's_charge": 1.43, "centre's_neighbours": [{"atoms": "Y6–O5", "group": "OH₂(Y), which leaves", "length_ang": 2.703, "bond_order": 0.16, "charge": -0.76, "hydrogen_bonds_accepted": 0}, {"atoms": "Y6–O7", "group": "OH", "length_ang": 2.163, "bond_order": 0.71, "charge": -0.95, "hydrogen_bonds_accepted": 0, "angle_from_the_leaving_atom": 165}, {"atoms": "Y6–F10", "group": "F", "length_ang": 2.131, "bond_order": 0.58, "charge": -0.66, "hydrogen_bonds_accepted": 0, "angle_from_the_leaving_atom": 86}, {"atoms": "Y6–O11", "group": "OH₂", "length_ang": 2.393, "bond_order": 0.31, "charge": -0.77, "hydrogen_bonds_accepted": 0, "angle_from_the_leaving_atom": 85}, {"atoms": "Y6–O12", "group": "OH", "length_ang": 2.232, "bond_order": 0.52, "charge": -0.92, "hydrogen_bonds_accepted": 1, "angle_from_the_leaving_atom": 86}, {"atoms": "Y6–O13", "group": "OH", "length_ang": 2.345, "bond_order": 0.37, "charge": -0.88, "hydrogen_bonds_accepted": 1, "angle_from_the_leaving_atom": 56}], "other_changing_bonds": [{"atoms": "O5–H17", "length_ang": 1.158, "bond_order": 0.46}, {"atoms": "O13–H17", "length_ang": 1.27, "bond_order": 0.36}]}, {"point": "the products' complex", "molecules": "YH₉O₆ + YH₅O₄F⁻", "free_energy_at_25_C_kJ_per_mol": {"ωB97M-V": -48.4, "PBE0-D3(BJ)": -32.4, "r²SCAN-D4": -50.3, "LC-ωPBE-D3(BJ)": -38.0, "ωB97M-V in C-PCM": -115.6}, "energy_without_thermal_terms_by_ωB97M-V_kJ_per_mol": -123.8, "centre": "Y6", "centre's_charge": 1.47, "centre's_neighbours": [{"atoms": "Y6–O5", "group": "OH₂(Y), which leaves", "length_ang": 3.724, "bond_order": 0, "charge": -0.75, "hydrogen_bonds_accepted": 0}, {"atoms": "Y6–O7", "group": "OH", "length_ang": 2.183, "bond_order": 0.67, "charge": -0.98, "hydrogen_bonds_accepted": 0}, {"atoms": "Y6–F10", "group": "F", "length_ang": 2.139, "bond_order": 0.57, "charge": -0.67, "hydrogen_bonds_accepted": 0}, {"atoms": "Y6–O11", "group": "OH₂", "length_ang": 2.397, "bond_order": 0.31, "charge": -0.76, "hydrogen_bonds_accepted": 0}, {"atoms": "Y6–O12", "group": "OH", "length_ang": 2.223, "bond_order": 0.53, "charge": -0.91, "hydrogen_bonds_accepted": 1}, {"atoms": "Y6–O13", "group": "OH", "length_ang": 2.227, "bond_order": 0.52, "charge": -0.92, "hydrogen_bonds_accepted": 1}], "imaginary_modes_counted_as_real_per_cm": ["88i"]}], "barrier": {"at_25_C_kJ_per_mol": {"ωB97M-V": 29.2, "PBE0-D3(BJ)": 28.9, "r²SCAN-D4": 29.4, "LC-ωPBE-D3(BJ)": 27.9, "ωB97M-V in C-PCM": 30.6}, "range_over_the_methods_kJ_per_mol": 2.7, "that_range_as_percent_of_ωB97M-V's_barrier": 9, "by_ωB97M-V_it_runs": "from intermediate 1 to the products' complex", "its_parts_by_ωB97M-V_kJ_per_mol": {"energy_in_a_vacuum": 62.7, "the_continuum": -23.6, "zero_point_energy": -5.8, "thermal_enthalpy": 3.2, "minus_T_times_entropy": -7.4}, "the_same_rise_by_the_structures'_B3LYP-D4_kJ_per_mol": 27.7}, "rates": [{"celsius": 25, "barrier_by_ωB97M-V_kJ_per_mol": 29.2, "log10_of_the_rate_per_second_with_1_mol_per_L_of_etchant": {"ωB97M-V": 7.7, "PBE0-D3(BJ)": 7.7, "r²SCAN-D4": 7.6, "LC-ωPBE-D3(BJ)": 7.9, "ωB97M-V in C-PCM": 7.4}}, {"celsius": 80, "barrier_by_ωB97M-V_kJ_per_mol": 28.0, "log10_of_the_rate_per_second_with_1_mol_per_L_of_etchant": {"ωB97M-V": 8.7, "PBE0-D3(BJ)": 8.7, "r²SCAN-D4": 8.7, "LC-ωPBE-D3(BJ)": 8.9, "ωB97M-V in C-PCM": 8.5}}], "net_reaction": {"about": "That bond's reaction with the neutral reagent, between separate molecules in the continuum with no explicit water, each at 1 mol/L but for water, which is pure. The form of [OH][Y]([OH])(<-[OH2])[O][Y]([OH])([OH])<-[OH2] that is used has OH(Y) and OH(Y)(Y) in place of the named form's O(Y)(Y) and OH₂(Y), since none was found that is clearly lower by ωB97M-V. Against eight measured equilibria, ωB97M-V's net reactions are 28 kJ/mol (109%) too favourable for the four in which HF replaces a borate's OH, and 6 (47%) off on average for the rest. Against the NBS tables (Wagman et al., J. Phys. Chem. Ref. Data 11, Suppl. 2, 1982), ωB97M-V in SMD hydrates a lone HF 14 kJ/mol (43%) too weakly, and a water 4 kJ/mol (16%) too strongly, which by itself makes the side with HF too high.", "smiles": "F + [OH][Y]([OH])(<-[OH2])[O][Y]([OH])([OH])<-[OH2] >> [OH][Y]([OH])(<-[OH2])[F] + [OH][Y]([OH])([OH])<-[OH2]", "free_energy_at_25_C_kJ_per_mol": {"ωB97M-V": -29.6, "PBE0-D3(BJ)": -22.9, "r²SCAN-D4": -26.9, "LC-ωPBE-D3(BJ)": -28.8, "CCSD(T)": -27.9, "ωB97M-V in C-PCM": -15.6}, "energy_without_thermal_terms_by_ωB97M-V_kJ_per_mol": -16.9}, "other_saddles_or_held_points": {"about": "These are the structures' own B3LYP-D4 energies, with no thermal terms, above the reactants' complex. None is on the paths above.", "list": [{"between": ["intermediate 1", "an intermediate with the bond whole, and a new group other than water on the metal"], "is_a_saddle": true, "energy_kJ_per_mol": 33.5, "changing_bonds_ang": ["O–H 1.18", "O–H 1.25"]}]}, "starts_in_the_search": 9708, "doubts": ["Some of these results are doubtful; see the notes after them."], "series": ["M(OH)₂(H₂O)–OM(OH)₂(H₂O), in which what changes is the element M", "Y(OH)₂(H₂O)–OY(OH)₂(H₂O) with each etchant"], "structures_ang": {"the separate cluster": ["O 2.462 2.330 1.285", "Y 1.406 0.470 1.296", "O 2.403 -1.088 2.382", "O -0.642 0.693 2.077", "O 0.980 -0.240 -0.800", "Y -1.080 -0.512 -1.600", "O -1.293 -2.399 -2.552", "O -2.215 -0.353 0.407", "O -1.577 1.175 -2.803", "H 3.329 2.577 1.630", "H 3.303 -1.110 2.731", "H -1.615 0.081 1.150", "H -0.979 1.528 2.429", "H -1.569 -2.657 -3.440", "H -2.640 -1.133 0.794", "H 1.728 -0.575 -1.316", "H -2.001 1.212 -3.670"], "the reactants' complex": ["O -2.519 0.100 0.823", "Y -1.744 -0.186 -1.222", "O -1.778 -2.397 -0.866", "O -2.924 0.098 -3.019", "O 0.499 -0.325 -1.256", "Y 1.622 -0.649 0.753", "O 3.370 -1.510 -0.218", "O 2.321 -1.007 2.797", "O -0.134 0.724 1.778", "F 0.342 2.989 0.476", "O -1.363 2.207 -1.247", "O 0.143 -2.485 0.818", "O 2.445 1.575 0.396", "H -3.169 0.777 1.055", "H -1.590 -3.008 -1.592", "H -3.406 -0.576 -3.514", "H 2.969 1.720 -0.406", "H 4.188 -1.790 0.212", "H 1.889 -0.786 3.631", "H -0.022 1.635 1.408", "H -1.071 0.470 1.509", "H -1.164 2.624 -2.099", "H -0.677 2.556 -0.593", "H -0.191 -2.799 1.671", "H -0.649 -2.513 0.152", "H 1.671 2.223 0.360", "H 0.942 0.335 -1.807"], "saddle 1": ["O -0.101 -3.260 -1.315", "Y 0.611 1.778 -0.520", "O -1.539 1.364 0.641", "O -0.242 3.809 -0.658", "O 1.241 -0.479 -0.550", "Y 0.042 -1.917 0.677", "O 0.543 -3.706 1.768", "O 2.369 2.268 -1.736", "O -1.860 -1.111 1.414", "F -1.601 -1.367 -1.788", "O 1.484 1.763 1.555", "O 1.097 -0.617 2.338", "O -0.751 0.934 -2.330", "H -0.531 -4.126 -1.243", "H -1.660 1.930 1.418", "H 0.171 4.570 -1.086", "H -1.510 1.480 -2.585", "H 1.394 -4.153 1.866", "H 2.531 3.127 -2.147", "H -1.719 0.418 0.962", "H -2.703 -1.466 1.099", "H 1.251 0.382 2.082", "H 1.175 2.415 2.199", "H -0.774 -2.620 -1.721", "H 0.720 -0.629 3.230", "H -1.120 0.007 -2.135", "H 1.485 -0.796 -1.432"], "intermediate 1": ["O -0.386 2.426 0.715", "Y 1.105 1.584 -0.692", "O 2.273 2.915 -1.962", "O -0.654 1.641 -2.331", "O 0.744 -0.620 -0.944", "Y -1.306 -1.592 -0.462", "O -3.032 -2.557 0.504", "O 0.038 -2.385 1.395", "O -2.261 -0.317 -2.043", "F -0.905 -3.295 -1.690", "O 2.647 1.081 0.817", "O 2.283 -1.139 2.119", "O -1.805 0.278 1.011", "H -0.090 2.765 1.571", "H 3.178 3.210 -1.799", "H -1.166 2.459 -2.414", "H -1.289 1.156 0.938", "H -3.499 -2.317 1.314", "H 0.877 -1.912 1.668", "H -1.341 0.869 -2.253", "H -2.488 -0.711 -2.896", "H 3.239 1.702 1.261", "H 1.491 -1.157 -0.644", "H 2.454 -0.267 1.620", "H 3.049 -1.700 1.925", "H -2.742 0.517 1.057", "H -0.413 -2.635 2.215"], "saddle 2": ["O 1.661 -3.217 1.309", "Y 1.120 -1.550 0.002", "O -0.839 -1.289 1.378", "O 2.615 -1.924 -1.543", "O -0.058 0.016 -1.335", "Y -1.257 2.208 -0.306", "O -1.765 4.219 0.312", "O -0.465 -3.019 -1.221", "O 2.072 0.169 1.053", "F -2.681 1.991 -1.876", "O 0.523 2.164 1.293", "O -2.266 0.805 1.106", "O 0.530 2.281 -1.823", "H 1.150 -3.715 1.958", "H -0.779 -1.500 2.320", "H 3.248 -2.652 -1.596", "H 0.384 1.026 -1.689", "H -2.454 4.789 -0.054", "H -1.259 -3.274 -0.725", "H 2.979 0.439 0.856", "H 0.265 2.216 2.225", "H 1.181 1.365 1.218", "H -0.578 -0.357 -2.062", "H -3.192 0.573 0.948", "H -1.441 -0.453 1.295", "H 1.401 2.543 -1.492", "H -0.095 -3.854 -1.551"], "the products' complex": ["O 1.743 -3.025 1.515", "Y 1.165 -1.613 -0.046", "O -0.910 -1.249 1.113", "O 2.734 -2.026 -1.516", "O 0.000 -0.396 -1.751", "Y -1.437 2.613 -0.093", "O -1.550 4.564 0.882", "O -0.210 -3.397 -1.081", "O 1.961 0.248 0.866", "F -3.078 2.886 -1.437", "O 0.454 2.245 1.333", "O -2.334 0.856 0.930", "O 0.019 2.163 -1.717", "H 1.477 -3.945 1.632", "H -0.933 -1.523 2.041", "H 3.456 -2.655 -1.388", "H 0.041 0.634 -1.777", "H -2.277 5.181 0.725", "H -1.032 -3.603 -0.608", "H 2.850 0.558 0.649", "H 0.337 2.305 2.292", "H 1.078 1.437 1.162", "H 0.043 -0.703 -2.668", "H -3.257 0.624 0.753", "H -1.501 -0.403 1.044", "H 0.930 2.479 -1.645", "H 0.229 -4.253 -1.211"]}, "notes_on_the_results": {"doubts": ["The highest point of the climb is the products' complex, and no saddle, so the barrier is only a rough one."]}, "run_times": ["search by a learned potential (OrbMol-v2) plus a model of solvation (27 atoms): 1,118 s on 32 vCPUs (AMD EPYC).", "convergence of saddles, with the descents to their ends, by B3LYP-D4 in C-PCM water, in PySCF, 8 runs (27 atoms): 309 to 1,137 s each on 16 vCPUs (AMD EPYC, Intel Xeon).", "relaxation of the lowest candidates by B3LYP-D4 in C-PCM water, in PySCF, 6 runs (27 atoms): 111 to 730 s each on 16 vCPUs (AMD EPYC, Intel Xeon).", "search by a learned potential (OrbMol-v2) plus a model of solvation, 7 runs (10 to 27 atoms): 95 to 1,753 s each on 16 vCPUs (AMD EPYC, Intel Xeon).", "vibrations by B3LYP-D4 in C-PCM water, in PySCF, 5 runs (27 atoms): 639 to 1,167 s each on 32 vCPUs (AMD EPYC, Intel Xeon).", "def2-TZVPD single points in PySCF, in four functionals in SMD water, and in ωB97M-V also in C-PCM and a vacuum, 7 runs (27 atoms): 627 to 870 s each on 8 vCPUs (AMD EPYC, Intel Xeon).", "relaxation of the lowest candidates by B3LYP-D4 in C-PCM water, in PySCF, 2 runs (17 atoms): 325 to 473 s each on 8 vCPUs (AMD EPYC, Intel Xeon).", "vibrations by B3LYP-D4 in C-PCM water, in PySCF, 2 runs (17 atoms): 395 to 551 s each on 16 vCPUs (AMD EPYC).", "def2-TZVPD single points in PySCF, in four functionals in SMD water, and in ωB97M-V also in C-PCM and a vacuum, 6 runs (2 to 17 atoms): 11 to 575 s each on 4 vCPUs (AMD EPYC, Intel Xeon).", "relaxation of the lowest candidates by B3LYP-D4 in C-PCM water, in PySCF, 4 runs (2 to 10 atoms): 12 to 180 s each on 4 vCPUs (AMD EPYC, Intel Xeon).", "vibrations by B3LYP-D4 in C-PCM water, in PySCF, 4 runs (2 to 10 atoms): 7 to 194 s each on 4 vCPUs (AMD EPYC, Intel Xeon).", "search by a learned potential (OrbMol-v2) plus a model of solvation, 3 runs (2 to 10 atoms): 11 to 288 s each on 4 vCPUs (AMD EPYC)."]}